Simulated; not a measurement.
{"material": "amorphous SiO₂/largely crystalline HfO₂ with an oxide layer of 75% Y and 25% Sr", "family": "dipole layers between amorphous silica and largely crystalline hafnia", "design": {"dopant": "Sr", "codopant": "Y", "share": 75}, "added_cations_1e14_per_cm2": {"Sr": 1.81, "Y": 5.44}, "method": "Learned potentials made this structure. NEP89 quenched the two films, and PET-MAD relaxed them, and then, with every mass set to 25 u, melted the middle of the stack at 5000 K, held it at 3200 K for 4.5 ps, cooled it to 1400 K in 9 ps and then to 100 K, and relaxed it. r²SCAN at 500 eV (PAW, Γ point, dipole correction) then relaxed it for up to 12 steps, towards 0.12 eV/Å. Atoms tagged 0 stayed where the potentials put them, and those tagged 2 moved as one body. The undoped stacks' and crystalline oxides' values were calculated beforehand in the DFT code, with the same PAW files. A threshold shift is the vacuum step of a blank, which is the same stack with a layer of HfO₂, less this stack's.", "check_against_measurements": "This method missed its check: for six elements, differences between mean shifts were 0.32 V off, where 0.25 was allowed and predicting no change gives 0.44. That supports a large change's direction, and not its size. The other quantities are unchecked. Measured with Sr alone, in other stacks: the most negative of five caps of unknown dose (Kirsch et al., Applied Physics Letters, 2008), whose shifts were 0.25 to 0.6 V in size (Sivasubramani et al., VLSI Symposium 2007). Measured with Y alone, in other stacks: −0.14 V for 0.1 nm of its oxide, and −0.22 V for 0.7 nm (Zheng et al., IEEE Transactions on Electron Devices, 2022).", "limits": "There is no silicon channel, gate metal or fixed charge, and the layer was put at the interface by hand. The potentials have no explicit long-range electrostatics. PET-MAD's energies favour large dipoles more than r²SCAN's do, so it probably exaggerates differences between layers. The slab's free faces can set its gap. The melt's height is fixed by an assumed volume for each oxide, which the added thickness mostly repeats.", "note": "This is one small glass. Its step scatters from glass to glass by 0.6 to 1.2 V, depending on the layer, so only the mean of many is a prediction. A state's shares are as the DFT code divides it among the atoms, and another division would give other shares.", "zero_of_the_shifts": "The blank only adds HfO₂ to HfO₂, which should shift nothing, yet its vacuum step lies 0.26 ± 0.05 V from that of the stack with no layer, for an unknown cause. So the zero of these shifts is unsure by about that much, and those from the blank were mostly more negative than the measured ones.", "threshold_shift_of_all_cells_V": {"mean": -0.587, "standard_error": 0.08, "cells": 128, "mean_from_the_stack_with_no_layer": -0.322}, "r2SCAN": {"vacuum_step_hafnia_less_silica_eV": -1.451, "slab_gap_eV": 4.198, "highest_filled_state_shares": {"Si": 0.0, "O": 0.95, "Hf": 0.04, "Y": 0.0, "Sr": 0.0}, "lowest_empty_state_shares": {"Si": 0.0, "O": 0.44, "Hf": 0.55, "Y": 0.0, "Sr": 0.0}, "threshold_shift_V": -0.328, "largest_force_left_eV_per_angstrom": 0.12, "dopants": {"Sr": {"effective_coordination_number": 6.39, "oxygen_bond_angstrom": 2.597, "share_of_its_oxygens_on_Si": 0.36, "share_of_its_oxygens_on_Hf": 0.79}, "Y": {"effective_coordination_number": 5.13, "oxygen_bond_angstrom": 2.264, "share_of_its_oxygens_on_Si": 0.46, "share_of_its_oxygens_on_Hf": 0.54}}, "Si_O_Si_bridges": 41, "oxygens_on_one_Si": 14, "O_O_bonds": 0}, "structure_from_the_learned_potentials": {"cell_angstrom": [10.5, 10.5, 29.0], "elements": "Si O O Si O O O O O O O O O O Si O O O O Si O Si O Si O O O Si O O Si O Si Si O O O O O Si O O Si Si Si Si Si O O O O O O Si Si O O O Si Si Si Si O O O O O O Si Si O O O O O Hf O O Hf Hf O O O Hf Hf O Hf O Hf O O Hf O O O O O O O O O O Hf Hf O Hf O Hf Hf Hf O O Hf O O O O O O O O Hf O O O O O O Hf O O Hf O Hf Hf O Hf O Hf Hf Hf O O O O Y O O O Sr O Y Y Y Y Y O O O Sr O O O", "tags": "0110000011001011011111110101001001100110111010111110011011000011000001101222211212122212221112222212212111211111211122111211212112221111222121221111111111111111111", "positions_angstrom": [[5.218, 5.362, 7.982], [1.321, 4.564, 9.619], [7.999, 3.955, 9.293], [4.324, 3.213, 6.093], [1.137, 1.319, 5.908], [6.629, 0.207, 6.111], [0.399, 10.289, 8.063], [4.559, 6.758, 7.423], [1.199, 8.973, 13.567], [2.465, 3.456, 12.705], [2.836, 3.386, 5.451], [2.194, 7.564, 6.639], [0.91, 8.646, 10.052], [7.838, 1.337, 8.228], [1.083, 3.002, 9.222], [9.673, 5.873, 10.156], [4.456, 1.588, 6.222], [8.814, 8.893, 9.613], [7.734, 6.672, 8.768], [7.836, 1.151, 12.096], [5.395, 5.443, 9.571], [4.759, 9.536, 9.314], [1.48, 2.163, 10.585], [9.582, 2.396, 14.104], [0.028, 6.51, 5.49], [9.881, 3.743, 14.926], [10.154, 7.907, 7.644], [0.506, 5.265, 10.85], [5.563, 3.87, 5.217], [4.366, 4.037, 7.515], [1.147, 2.832, 12.075], [4.326, 9.26, 6.27], [7.028, 4.199, 5.918], [8.713, 5.398, 8.915], [1.474, 6.223, 11.695], [3.38, 8.829, 8.635], [7.637, 2.713, 6.127], [5.568, 9.128, 13.018], [5.702, 4.908, 12.154], [1.472, 2.885, 6.187], [3.799, 0.617, 13.119], [6.951, 7.092, 11.147], [5.038, 10.425, 12.297], [0.607, 7.782, 6.32], [2.217, 8.36, 14.673], [0.201, 0.11, 6.441], [7.509, 7.913, 9.768], [4.199, 6.842, 11.448], [3.32, 9.498, 15.125], [8.512, 10.331, 12.633], [6.101, 8.638, 9.373], [1.792, 2.91, 7.779], [9.182, 0.542, 6.13], [5.593, 6.122, 11.036], [8.518, 2.399, 9.259], [9.522, 5.233, 7.54], [8.304, 1.68, 10.669], [0.035, 4.028, 11.804], [10.381, 8.952, 8.876], [7.81, 1.194, 6.626], [5.103, 0.162, 6.663], [3.623, 8.076, 7.209], [10.069, 2.548, 8.884], [8.193, 2.485, 13.097], [5.194, 0.178, 8.271], [0.514, 9.245, 5.606], [6.644, 5.122, 7.214], [0.252, 3.848, 5.714], [9.777, 5.136, 5.953], [3.581, 0.587, 14.738], [0.284, 1.875, 13.097], [8.309, 4.967, 5.231], [0.198, 1.136, 19.513], [5.472, 8.401, 21.959], [5.473, 5.682, 21.774], [1.975, 6.937, 23.356], [1.974, 5.683, 21.774], [6.969, 2.774, 15.438], [8.934, 4.92, 19.105], [5.47, 1.681, 23.348], [7.417, 9.862, 20.06], [3.72, 0.388, 23.712], [2.387, 6.594, 18.502], [7.221, 9.519, 22.245], [0.222, 4.274, 22.262], [1.969, 3.156, 21.966], [3.558, 1.961, 17.182], [7.218, 2.829, 23.782], [8.969, 1.682, 23.35], [8.971, 3.16, 21.969], [9.403, 7.922, 16.979], [6.51, 3.809, 13.803], [6.671, 1.825, 19.739], [7.221, 8.083, 23.778], [1.965, 0.433, 21.761], [8.976, 5.688, 21.78], [8.968, 0.434, 21.761], [1.974, 8.404, 21.958], [0.236, 4.494, 20.128], [0.219, 2.828, 23.783], [5.47, 0.431, 21.76], [2.489, 0.292, 17.72], [3.721, 4.271, 22.254], [1.868, 0.057, 19.551], [7.069, 4.496, 20.146], [1.988, 4.809, 19.197], [3.723, 8.085, 23.777], [8.65, 1.193, 19.623], [6.994, 0.882, 16.218], [6.12, 6.542, 19.888], [7.911, 5.054, 17.216], [3.709, 4.263, 20.151], [5.472, 6.935, 23.357], [5.628, 8.253, 19.078], [2.223, 3.369, 17.793], [0.769, 8.921, 19.352], [7.218, 0.387, 23.717], [3.725, 5.64, 23.729], [2.99, 7.135, 13.998], [5.366, 5.47, 18.435], [2.49, 1.58, 15.401], [3.722, 9.52, 22.241], [7.961, 6.86, 19.306], [8.423, 0.466, 17.74], [7.223, 5.64, 23.735], [3.678, 9.681, 20.149], [8.973, 8.406, 21.966], [8.918, 2.988, 18.717], [0.649, 7.571, 17.863], [5.472, 3.156, 21.963], [0.23, 5.641, 23.738], [1.968, 1.681, 23.349], [8.86, 7.506, 14.27], [5.408, 3.378, 19.38], [5.47, 0.054, 19.608], [7.301, 5.377, 14.598], [0.223, 9.522, 22.242], [0.217, 0.387, 23.718], [8.975, 6.938, 23.363], [6.048, 5.028, 16.502], [7.221, 4.274, 22.26], [10.498, 5.616, 17.824], [3.719, 2.829, 23.778], [0.226, 8.084, 23.776], [5.853, 10.4, 17.646], [9.563, 9.522, 14.302], [7.403, 9.618, 15.432], [4.147, 1.683, 19.213], [4.854, 4.44, 14.737], [0.107, 2.152, 17.077], [4.324, 10.0, 10.826], [9.266, 5.803, 15.648], [2.294, 8.18, 11.552], [3.49, 5.254, 13.042], [6.713, 7.784, 14.274], [7.619, 8.732, 17.954], [6.184, 1.109, 12.136], [5.859, 7.04, 16.196], [9.31, 1.163, 15.15], [4.011, 8.24, 17.33], [4.898, 1.039, 15.591], [1.556, 7.958, 16.11], [5.215, 3.216, 17.393]]}, "structure_after_r2SCAN": {"cell_angstrom": [10.5, 10.5, 29.0], "elements": "Si O O Si O O O O O O O O O O Si O O O O Si O Si O Si O O O Si O O Si O Si Si O O O O O Si O O Si Si Si Si Si O O O O O O Si Si O O O Si Si Si Si O O O O O O Si Si O O O O O Hf O O Hf Hf O O O Hf Hf O Hf O Hf O O Hf O O O O O O O O O O Hf Hf O Hf O Hf Hf Hf O O Hf O O O O O O O O Hf O O O O O O Hf O O Hf O Hf Hf O Hf O Hf Hf Hf O O O O Y O O O Sr O Y Y Y Y Y O O O Sr O O O", "tags": "0110000011001011011111110101001001100110111010111110011011000011000001101222211212122212221112222212212111211111211122111211212112221111222121221111111111111111111", "positions_angstrom": [[5.218, 5.362, 7.982], [1.304, 4.621, 9.568], [7.991, 3.979, 9.289], [4.324, 3.213, 6.093], [1.137, 1.319, 5.908], [6.629, 0.207, 6.111], [0.399, 10.289, 8.063], [4.559, 6.758, 7.423], [1.193, 9.104, 13.43], [2.461, 3.546, 12.637], [2.836, 3.386, 5.451], [2.194, 7.564, 6.639], [0.908, 8.642, 10.035], [7.838, 1.337, 8.228], [1.07, 3.049, 9.196], [9.66, 5.928, 10.133], [4.456, 1.588, 6.222], [8.813, 8.908, 9.602], [7.715, 6.694, 8.759], [7.821, 1.201, 12.036], [5.396, 5.462, 9.559], [4.748, 9.54, 9.294], [1.478, 2.212, 10.545], [9.569, 2.484, 13.996], [0.028, 6.51, 5.49], [9.888, 3.846, 14.78], [10.154, 7.907, 7.644], [0.504, 5.326, 10.806], [5.563, 3.87, 5.217], [4.366, 4.037, 7.515], [1.152, 2.891, 12.023], [4.326, 9.26, 6.27], [7.028, 4.199, 5.918], [8.701, 5.422, 8.903], [1.472, 6.272, 11.667], [3.38, 8.829, 8.635], [7.637, 2.713, 6.127], [5.503, 9.257, 12.931], [5.666, 4.951, 12.084], [1.472, 2.885, 6.187], [3.752, 0.776, 12.95], [6.951, 7.125, 11.148], [5.002, 10.548, 12.19], [0.607, 7.782, 6.32], [2.208, 8.534, 14.553], [0.201, 0.11, 6.441], [7.51, 7.936, 9.759], [4.207, 6.919, 11.4], [3.29, 9.694, 14.982], [8.466, 10.385, 12.612], [6.088, 8.645, 9.384], [1.792, 2.91, 7.779], [9.182, 0.542, 6.13], [5.582, 6.175, 10.999], [8.524, 2.426, 9.228], [9.522, 5.233, 7.54], [8.364, 1.691, 10.631], [0.03, 4.072, 11.733], [10.381, 8.952, 8.876], [7.81, 1.194, 6.626], [5.103, 0.162, 6.663], [3.623, 8.076, 7.209], [10.064, 2.597, 8.828], [8.178, 2.552, 13.006], [5.194, 0.178, 8.271], [0.514, 9.245, 5.606], [6.644, 5.122, 7.214], [0.252, 3.848, 5.714], [9.777, 5.136, 5.953], [3.554, 0.772, 14.563], [0.279, 1.931, 13.025], [8.309, 4.967, 5.231], [0.14, 1.331, 19.342], [5.42, 8.486, 21.7], [5.421, 5.767, 21.516], [1.923, 7.022, 23.097], [1.922, 5.768, 21.516], [6.98, 2.921, 15.335], [8.894, 5.047, 18.904], [5.418, 1.766, 23.089], [7.358, 9.978, 19.818], [3.668, 0.473, 23.454], [2.335, 6.822, 18.341], [7.169, 9.604, 21.986], [0.17, 4.359, 22.003], [1.917, 3.241, 21.707], [3.507, 2.195, 16.959], [7.167, 2.913, 23.523], [8.917, 1.766, 23.092], [8.92, 3.244, 21.71], [9.396, 8.116, 16.713], [6.515, 3.909, 13.691], [6.621, 1.946, 19.521], [7.169, 8.168, 23.52], [1.913, 0.518, 21.502], [8.924, 5.772, 21.522], [8.917, 0.519, 21.503], [1.922, 8.488, 21.699], [0.2, 4.597, 19.887], [0.168, 2.913, 23.525], [5.418, 0.515, 21.502], [2.307, 0.591, 17.495], [3.67, 4.356, 21.996], [1.796, 0.242, 19.339], [7.027, 4.631, 19.908], [1.941, 5.013, 18.986], [3.672, 8.17, 23.518], [8.587, 1.313, 19.407], [6.989, 0.996, 16.024], [6.094, 6.705, 19.679], [7.915, 5.212, 17.026], [3.646, 4.38, 19.908], [5.421, 7.02, 23.098], [5.583, 8.393, 18.859], [2.201, 3.62, 17.542], [0.655, 9.118, 19.206], [7.167, 0.472, 23.458], [3.673, 5.725, 23.471], [2.976, 7.278, 13.925], [5.315, 5.646, 18.235], [2.461, 1.78, 15.184], [3.671, 9.604, 21.982], [7.922, 7.003, 19.07], [8.387, 0.569, 17.544], [7.171, 5.725, 23.476], [3.607, 9.813, 19.876], [8.921, 8.491, 21.708], [8.85, 3.123, 18.5], [0.58, 7.76, 17.71], [5.42, 3.24, 21.704], [0.178, 5.725, 23.479], [1.917, 1.766, 23.09], [8.877, 7.589, 14.056], [5.365, 3.512, 19.175], [5.417, 0.176, 19.359], [7.304, 5.494, 14.434], [0.172, 9.606, 21.984], [0.165, 0.471, 23.459], [8.923, 7.023, 23.104], [6.05, 5.202, 16.337], [7.17, 4.358, 22.001], [10.469, 5.809, 17.646], [3.668, 2.914, 23.52], [0.175, 8.169, 23.518], [5.81, 10.516, 17.402], [9.571, 9.585, 14.268], [7.398, 9.711, 15.267], [4.112, 1.817, 18.961], [4.854, 4.575, 14.64], [0.11, 2.273, 16.932], [4.282, 10.068, 10.758], [9.288, 5.932, 15.461], [2.312, 8.244, 11.512], [3.464, 5.35, 13.0], [6.738, 7.89, 14.048], [7.544, 8.832, 17.666], [6.17, 1.2, 12.017], [5.922, 7.224, 16.027], [9.278, 1.269, 15.046], [3.987, 8.34, 17.13], [4.882, 1.241, 15.379], [1.531, 8.166, 15.984], [5.191, 3.386, 17.203]]}, "run_times": ["melt and quench of 2 cells with the learned potential PET-MAD, 64 runs (163 atoms): 2,223 to 6,086 s each on 4 vCPUs (AMD EPYC, Intel Xeon).", "r²SCAN relaxation, 128 runs (163 atoms): 107 to 1,267 s each on 16 vCPUs (AMD EPYC, Intel Xeon).", "HSE06 single point, 4 runs (163 atoms): 440 to 743 s each on 16 vCPUs (AMD EPYC)."]}